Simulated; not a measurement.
{"reaction": "[TiOF₄]²⁻ + H₂O + H⁺ + e⁻ ⇌ [TiF₄(OH)(H₂O)]²⁻", "what": "Reduction of Ti(IV) with 4 × fluoride, at a net charge of −2, to Ti(III), with a proton for each electron", "ligand": {"name": "fluoride", "as_a_neutral_molecule": "HF", "SMILES_without_its_movable_protons,_and_with_its_donors_numbered": "[F-:1]"}, "about": "An equilibrium in water at 25 °C and infinite dilution, of the sort that decides what wet etches, cleans and polishes dissolve and keep in solution. A complex here has one central atom, and is given in its lowest form found, with whatever number of bound waters that has. Ions and ligands are crossed to fill series, so many of these species would really precipitate, polymerise or react further, or form too slowly to be seen, and none of that is considered.", "series": ["Reduction of M(IV) with 4 × fluoride, at a net charge of −2, to M(III), with a proton for each electron", "Reduction of Ti(IV) with 4 × L, at a net charge of −2, to Ti(III), with a proton for each electron", "Reduction of Ti(IV) with n × fluoride, at a net charge of −2, to Ti(III), with a proton for each electron", "Reduction of Ti(IV) with 4 × fluoride, at a net charge of q, to Ti(III), with a proton for each electron"], "method": {"solvent": "There are two models of the water, both inside a continuum. The fuller one gives each solute 12 explicit outer waters, beyond any that are bound to its centre. The other has no outer waters. The continuum has no hydrogen bonds, and hydrates small or highly charged ions too weakly, so without outer waters a reaction that neutralises charge is often too favourable by many powers of ten.", "structures": "The learned potential OrbMol-v2, with a cheap continuum and corrections from DFT, searched the number of bound waters, the donors, the protons' places, the shape and the conformation. The lowest forms were then relaxed in B3LYP-D4 by PySCF, in C-PCM water with SMD's radii, with def2-SVP on H to F, def2-TZVP on heavier atoms (less the main groups' f functions), and diffuse functions on N, chalcogens and halogens. They were ranked by their free energy in ωB97M-V, the main method, less 8 kJ/mol for each bound water, which is our estimate of its gain from outer waters. The lowest was given outer waters, as were any close second and any likely form with one or two more bound waters, which may last only among outer ones. The lowest of those was then taken, by that method and the potential's vibrations, or by DFT's own where those were in doubt. It's used in every method. The model with no outer waters uses the form from which that cluster was begun, which needn't be its own lowest. Except under its clusters, a species is described below as it is with no outer waters.", "outer_waters": "The learned potential searched about 250 arrangements of the outer waters on that form, and B3LYP-D4 relaxed the whole of the likeliest cluster in which the solute keeps its protons and ligands. Its vibrations are from one-sided differences of DFT's forces, less the potential's estimate of their anharmonic error. A solute X has the chemical potential of X(H₂O)₁₂, less that of (H₂O)₁₂ at a twelfth of the liquid's concentration. One minimum so stands for the liquid's many arrangements. Bound waters may come off as it relaxes, which leaves more than 12 outer ones, and those further ones are subtracted at water's own chemical potential. The solute's conformation isn't searched again among the waters, so it may keep an inner hydrogen bond that they would really open. A free ligand, or an ion with only water's ligands, usually has the mean of two or three independent searches. Any CCSD(T) value with outer waters is ωB97M-V's, plus what CCSD(T) changes in the reaction without them, in which each proton is for this counted as H₃O⁺ less H₂O. There is none if a species has another form among the waters.", "free_energies": "All methods share the terms for nuclear motion: a rigid rotor with B3LYP-D4's unscaled harmonic vibrations, from differences of its forces, with Grimme's free-rotor entropy for modes under about 100 cm⁻¹. Small imaginary wavenumbers, which waters' nearly free turns often give, count as real. The terms include the spin's multiplicity and the symmetry number, which for a complex and its clusters is that of its donors on the nearest ideal polyhedron, halved if it's chiral and its ligand isn't. A linear complex has the whole molecule's, if that is larger. Other forms, conformers and orbital degeneracy aren't counted. Solutes are at 1 mol/L, and water is the pure liquid.", "stand_ins": "So it searched again, with a closed-shell element standing in for the centre, for the forms and outer waters of [TiOF₄]²⁻, and for the forms and outer waters of [TiF₄(OH)(H₂O)]²⁻. DFT relaxed both results with the real element, and the second was taken if it was clearly lower or a new form.", "energies": "Final energies are single points by PySCF, in the def2-TZVPD basis with density fitting, in SMD's continuum of water at 25 °C, with SMD18's radii for Br and I and at least 2 Å for each metal. Elements past Kr have def2's scalar-relativistic core potentials, and there is no other relativity, no spin–orbit coupling and no counterpoise correction. The second continuum is C-PCM, with 1.2 times the van der Waals radii (1.32 Å for H, and at least 2.4 Å for metals) and no surface tensions. The values in a vacuum are on the same structures. There most ions with two or more negative charges don't bind their last electrons, which only the basis holds in. Open shells are unrestricted. Several fillings of the centre's open shell were tried where its levels lie close.", "water": "With outer waters, a water molecule's chemical potential is the step from (H₂O)₁₂ to (H₂O)₁₃, by the means of about 16 searches of each. Without them, it's that of one molecule in the continuum, at 55.34 mol/L.", "electrons": "The electron is at the standard hydrogen electrode, with H₂ gas at 1 bar calculated in the same method.", "properties": "Charges, spins and Wiberg's bond orders are of ωB97M-V's orbitals in SMD, in intrinsic atomic orbitals that are built on the free atoms' Hartree–Fock orbitals. The frontier levels are that calculation's too, where the lowest empty one is often a diffuse state, and the dipole is about the centre of mass.", "tests": "Of 464 species that were searched again with twice the starts, 13 came out over 14 kJ/mol lower with outer waters, which is 2.5 powers of ten in a constant, and 13 as much higher. The largest fall was 25 kJ/mol. Of 925 searches of outer waters on ions that had several, 1 ended over 25 kJ/mol above their middle one, or the lower of two. Such a stray is left out, but wouldn't be noticed in a complex with a ligand, which nearly always has only one. In 189 reactions with no outer waters, ωB97M-V/def2-QZVPPD was 2.9 kJ/mol from the main method on average (4.2% of their free energies' mean size). In 189 reactions with no outer waters, ωB97M-V by Psi4 was 0.9 kJ/mol from the main method on average (1.3% of their free energies' mean size).", "runs": "The runs below include those on rival forms, whose warnings needn't apply to the forms that are used."}, "results": [{"model": "with 12 outer waters", "equation": "[TiOF₄]²⁻ + H₂O + H⁺ + e⁻ ⇌ [TiF₄(OH)(H₂O)]²⁻", "known_error": "Against 76 potentials that were measured, or follow from measured constants, ωB97M-V's values with 12 outer waters were 0.20 V off on average (34% of their mean size), with a mean error of +0.12. The other methods' average misses were: PBE0-D3(BJ) 0.19, r²SCAN-D4 0.31, CCSD(T) 0.08 (on 12). Between like-charged cases that differ only in the ion or the ligand, the 104 changes were off by 35% of their measured mean size, and 96% of the 83 of 0.2 V or more had the right sign. Within one oxidation state, the 46 changes were off by 14% of their measured mean size, and 100% of the 35 of 0.2 V or more had the right sign. The check of ωB97M-V, whose marks were 0.3 V, 50% and 85%, was passed. For the 2 with this case's charges, the mean error was −0.12. Too few have this ion or this ligand to give an error for those.", "scatter": "Independent searches of one solute's outer waters scatter by about 6 kJ/mol, which here is a standard deviation of about 0.08 in the value.", "standard potential against the hydrogen electrode, in V": {"ωB97M-V": -0.08, "PBE0-D3(BJ)": -0.31, "r²SCAN-D4": -0.75}, "agreement": "The 3 methods agree in sign, and span 0.67. They share the structures and the model of the water, whose errors aren't in that spread."}, {"model": "with no outer waters", "equation": "[TiOF₄]²⁻ + H₂O + H⁺ + e⁻ ⇌ [TiF₄(OH)(H₂O)]²⁻", "known_error": "Against 76 potentials that were measured, or follow from measured constants, ωB97M-V's values with no outer waters were 0.47 V off on average (83% of their mean size), with a mean error of +0.43. The other methods' average misses were: PBE0-D3(BJ) 0.36, r²SCAN-D4 0.27, LC-ωPBE-D3(BJ) 0.44, CCSD(T) 0.29 (on 12). Between like-charged cases that differ only in the ion or the ligand, the 104 changes were off by 29% of their measured mean size, and 99% of the 83 of 0.2 V or more had the right sign. Within one oxidation state, the 46 changes were off by 18% of their measured mean size, and 100% of the 35 of 0.2 V or more had the right sign. The check of ωB97M-V, whose marks were 0.3 V, 50% and 85%, was missed. For the 2 with this case's charges, the mean error was −0.19. Too few have this ion or this ligand to give an error for those.", "standard potential against the hydrogen electrode, in V": {"ωB97M-V": -0.62, "PBE0-D3(BJ)": -0.84, "r²SCAN-D4": -1.28, "LC-ωPBE-D3(BJ)": -0.62}, "agreement": "The 4 methods agree in sign, and span 0.66, or 106% of ωB97M-V's value. They share the structures and the model of the water, whose errors aren't in that spread.", "in_another_continuum": {"ωB97M-V in C-PCM": -0.62}}], "change_per_unit_of_pH_V": -0.059, "free_energy's_parts_kJ_per_mol, with H₂ as the reductant": {"ωB97M-V energy in a vacuum": 47.3, "ωB97M-V SMD solvation": -35.1, "B3LYP-D4 nuclear motion, with spin and symmetry": 47.3, "total with no outer waters": 59.4, "ωB97M-V change to the model with outer waters": -51.7, "total with 12 outer waters": 7.7}, "species": [{"species": "[TiOF₄]²⁻", "spin": "singlet", "coordination_number": 5, "shape": "distorted square pyramidal", "bonds_to_the_centre": [{"donor": "F", "B3LYP-D4_lengths_Å": [1.914, 1.915, 1.915, 1.916], "ωB97M-V_bond_orders": [0.54, 0.54, 0.54, 0.54]}, {"donor": "O", "B3LYP-D4_lengths_Å": [1.675], "ωB97M-V_bond_orders": [1.71]}], "ωB97M-V_charges_e": {"Ti": 1.5, "F, on average": -0.66, "O": -0.86}, "ωB97M-V_levels_eV": {"highest filled": -10.432, "lowest empty": 0.978}, "ωB97M-V_dipole_D": 2.4, "ωB97M-V_SMD_solvation_energy_kJ_per_mol": -882.7, "B3LYP-D4_zero_point_energy_kJ_per_mol": 26.4, "symmetry_number": 4, "searched": {"relaxations by the learned potential": 528, "constitutions ranked by DFT": 17, "forms that DFT began to relax": 22}, "other_forms": [{"form": "[TiF₄(OH)₂]²⁻", "spin": "singlet", "shape": "octahedral", "donors": {"F": 4, "OH": 2}, "free_energy_above_it_with_no_outer_waters_kJ_per_mol": {"ωB97M-V": 13.2, "PBE0-D3(BJ)": 17.7, "r²SCAN-D4": 7.2, "LC-ωPBE-D3(BJ)": 22.9}}], "B3LYP-D4_harmonic_wavenumbers_cm⁻¹": "72 215 218 234 272 274 284 401 511 513 516 909", "B3LYP-D4_atoms_Å": "Ti 0.000 0.000 0.000; F 0.259 -1.384 -1.299; F 1.060 1.100 -1.155; F -1.661 -0.866 0.396; F -0.875 1.623 0.519; O 1.010 -0.393 1.277", "forms_compared_with_outer_waters": {"about": "Each is from its own search, and as DFT left it. Their free energies are by ωB97M-V and the learned potential's vibrations, and are unsure by about 10 kJ/mol. ", "forms": [{"form": "[TiOF₄]²⁻", "spin": "singlet", "shape": "square pyramidal", "donors": {"F": 4, "O": 1}, "free_energy_kJ_per_mol": 0}, {"form": "[TiF₄(OH)₂]²⁻", "spin": "singlet", "shape": "octahedral", "donors": {"F": 4, "OH": 2}, "free_energy_kJ_per_mol": 19}]}, "its_clusters_with_outer_waters": [{"hydrogen_bonds_given_to_the_outer_waters": 0, "hydrogen_bonds_taken_from_them": 8, "ωB97M-V_charge_on_them_e": -0.45, "B3LYP-D4_bonds_to_the_centre_Å": {"F": [1.901, 1.902, 1.908, 1.929], "O": [1.679]}, "ωB97M-V_chemical_potential_less_that_with_no_outer_waters_kJ_per_mol": -23.8}], "the_first_cluster's_B3LYP-D4_atoms_Å": "Ti 0.000 0.000 0.000; F 0.093 -1.474 -1.209; F 1.275 0.858 -1.121; F -1.826 -0.457 0.262; F -0.538 1.782 0.508; O 0.833 -0.555 1.348; O 3.911 1.091 -0.599; H 2.959 1.039 -0.843; H 3.955 1.805 0.081; O 1.286 3.206 2.018; H 0.685 2.852 1.331; H 1.284 2.483 2.690; O 1.340 0.930 3.621; H 2.323 0.893 3.680; H 1.135 0.356 2.845; O -1.958 -3.231 3.423; H -2.171 -4.133 3.706; H -2.267 -3.178 2.480; O -1.554 1.683 3.118; H -1.288 1.740 2.179; H -0.715 1.501 3.574; O 3.909 2.938 1.444; H 2.944 3.132 1.597; H 4.351 3.797 1.378; O -0.498 -4.021 -0.596; H -0.714 -4.491 -1.415; H -0.231 -3.117 -0.883; O 3.591 -0.987 1.272; H 3.825 -0.345 0.565; H 2.610 -0.915 1.315; O 5.470 1.735 -2.772; H 4.918 1.492 -1.989; H 6.210 1.110 -2.753; O 4.132 0.831 3.321; H 4.182 1.635 2.762; H 4.020 0.107 2.659; O -2.666 -2.976 0.805; H -1.965 -3.465 0.315; H -2.448 -2.036 0.623; O 0.786 -2.860 2.911; H -0.161 -3.007 3.124; H 0.788 -2.055 2.348"}, {"species": "[TiF₄(OH)(H₂O)]²⁻", "spin": "doublet", "spins_tried": ["doublet"], "ωB97M-V_⟨S²⟩": 0.751, "coordination_number": 6, "shape": "octahedral", "opposite_each_other": ["F and F", "F and F", "H₂O and OH"], "bonds_to_the_centre": [{"donor": "F", "B3LYP-D4_lengths_Å": [1.93, 1.934, 2.015, 2.016], "ωB97M-V_bond_orders": [0.54, 0.54, 0.42, 0.42]}, {"donor": "OH", "B3LYP-D4_lengths_Å": [1.991], "ωB97M-V_bond_orders": [0.62]}, {"donor": "H₂O", "B3LYP-D4_lengths_Å": [2.385], "ωB97M-V_bond_orders": [0.17]}], "ωB97M-V_charges_e": {"Ti": 1.4, "F, on average": -0.71, "OH": -0.64, "H₂O": 0.09}, "ωB97M-V_spin_on_the_centre": 0.95, "most_positive_proton": {"on": "O", "ωB97M-V_charge_e": 0.421, "B3LYP-D4_bond_length_Å": 0.97}, "ωB97M-V_levels_eV": {"highest filled": -6.52, "lowest empty": 0.813}, "ωB97M-V_dipole_D": 8.5, "ωB97M-V_SMD_solvation_energy_kJ_per_mol": -948.7, "B3LYP-D4_zero_point_energy_kJ_per_mol": 112.4, "symmetry_number": 4, "searched": {"relaxations by the learned potential": 352, "constitutions ranked by DFT": 9, "forms that DFT began to relax": 20}, "other_forms": [{"form": "[TiF₄(OH)]²⁻", "spin": "doublet", "shape": "trigonal bipyramidal", "donors": {"F": 4, "OH": 1}, "free_energy_above_it_with_no_outer_waters_kJ_per_mol": {"ωB97M-V": 0.8, "PBE0-D3(BJ)": -6.8, "r²SCAN-D4": -0.6, "LC-ωPBE-D3(BJ)": -5.4}}], "B3LYP-D4_harmonic_wavenumbers_cm⁻¹": "55 108 115 128 164 165 198 211 218 221 240 325 358 378 412 449 456 487 504 631 1575 3762 3784 3839", "B3LYP-D4_atoms_Å": "Ti 0.000 0.000 0.000; F 1.066 0.075 -1.612; F -1.400 1.154 -0.879; F -0.726 0.440 1.733; F 1.436 -1.104 0.887; O -1.072 -1.630 -0.397; O 1.264 1.977 0.426; H 1.663 1.993 1.310; H -0.652 -2.436 -0.063; H 2.017 2.006 -0.186", "its_clusters_with_outer_waters": [{"hydrogen_bonds_given_to_the_outer_waters": 3, "hydrogen_bonds_taken_from_them": 9, "ωB97M-V_charge_on_them_e": -0.49, "B3LYP-D4_bonds_to_the_centre_Å": {"F": [1.918, 1.928, 2.029, 2.063], "OH": [2.007], "H₂O": [2.293]}, "ωB97M-V_chemical_potential_less_that_with_no_outer_waters_kJ_per_mol": -66.5}], "the_first_cluster's_B3LYP-D4_atoms_Å": "Ti 0.000 0.000 0.000; F 0.245 0.209 -1.891; F -1.860 0.799 -0.126; F -0.075 0.115 1.923; F 1.921 -0.742 0.127; O -0.765 -1.854 -0.079; O 0.884 2.109 0.162; H 0.177 2.779 0.036; H -0.101 -2.547 0.085; H 1.602 2.318 -0.488; O -5.779 -0.613 -1.623; H -6.284 -0.813 -2.426; H -5.298 -1.457 -1.404; O -2.969 -2.246 1.333; H -2.819 -3.008 1.912; H -2.102 -2.116 0.840; O 3.571 -0.100 -1.862; H 2.979 -0.407 -1.134; H 4.468 -0.315 -1.564; O 2.910 2.546 -1.610; H 3.641 3.018 -1.184; H 3.239 1.619 -1.731; O 1.543 1.502 3.513; H 0.892 0.993 2.972; H 1.523 1.086 4.388; O -1.984 -2.613 -2.364; H -1.503 -2.335 -1.535; H -1.946 -1.812 -2.934; O -1.543 3.438 -0.023; H -1.797 2.485 -0.082; H -1.770 3.811 -0.888; O -4.359 -2.829 -0.996; H -3.972 -2.663 -0.104; H -3.566 -2.781 -1.587; O 3.616 0.555 1.839; H 2.984 0.929 2.490; H 3.036 0.077 1.210; O -3.620 1.064 -2.130; H -4.397 0.482 -1.962; H -3.028 0.940 -1.352; O 1.798 -3.391 0.425; H 1.945 -2.419 0.360; H 1.863 -3.587 1.371; O -1.715 -0.155 -3.721; H -2.462 0.295 -3.258; H -0.948 0.019 -3.130"}], "run_times": ["a search by a learned potential (OrbMol-v2, with a cheap continuum), with single points by B3LYP-D4 in C-PCM water in PySCF, 2 runs (3 to 9 atoms): 18 to 82 s each on 8 vCPUs (AMD EPYC).", "relaxation of the likeliest forms by B3LYP-D4 in C-PCM water, in PySCF, 2 runs (3 to 9 atoms): 17 to 148 s each on 4 vCPUs (AMD EPYC).", "a search by a learned potential (OrbMol-v2, with a cheap continuum), with single points and forces by B3LYP-D4 in C-PCM water in PySCF, 2 runs (10 to 12 atoms): 157 to 268 s each on 8 vCPUs (AMD EPYC, Intel Xeon).", "relaxation of the likeliest forms by B3LYP-D4 in C-PCM water, in PySCF, 4 runs (10 to 12 atoms): 195 to 766 s each on 8 vCPUs (AMD EPYC, Intel Xeon).", "a search by a learned potential (OrbMol-v2, with a cheap continuum and a closed-shell stand-in for the centre), with single points and forces by B3LYP-D4 in C-PCM water in PySCF, 2 runs (10 to 12 atoms): 121 to 150 s each on 8 vCPUs (AMD EPYC).", "vibrations by B3LYP-D4 in C-PCM water, in PySCF, 5 runs (2 to 9 atoms): 5 to 163 s each on 4 vCPUs (AMD EPYC).", "def2-TZVPD single points in PySCF, in four functionals in SMD water, and in ωB97M-V also in C-PCM and a vacuum, 11 runs (2 to 10 atoms): 5 to 277 s each on 4 vCPUs (AMD EPYC, Intel Xeon).", "a search for forms with more bound waters by a learned potential (OrbMol-v2, with a cheap continuum), with single points by B3LYP-D4 in C-PCM water in PySCF (12 atoms): 39 s on 8 vCPUs (Intel Xeon).", "a search of outer waters by a learned potential (OrbMol-v2, with a cheap continuum), 3 runs (42 to 46 atoms): 376 to 571 s each on 32 vCPUs (AMD EPYC, Intel Xeon).", "relaxation with outer waters by B3LYP-D4 in C-PCM water, in PySCF, 6 runs (42 to 46 atoms): 715 to 1,713 s each on 16 vCPUs (AMD EPYC, Intel Xeon).", "a search of outer waters by a learned potential (OrbMol-v2, with a cheap continuum), with a closed-shell stand-in for the centre, 3 runs (42 to 46 atoms): 679 to 1,693 s each on 32 vCPUs (AMD EPYC, Intel Xeon).", "def2-TZVPD single points in PySCF, in three functionals in SMD water, 3 runs (42 to 46 atoms): 761 to 1,105 s each on 16 vCPUs (AMD EPYC, Intel Xeon).", "vibrations with outer waters by B3LYP-D4 in C-PCM water, in PySCF, 3 runs (42 to 46 atoms): 1,413 to 1,729 s each on 32 vCPUs (AMD EPYC, Intel Xeon).", "vibrations by B3LYP-D4 in C-PCM water, in PySCF (10 atoms): 103 s on 16 vCPUs (AMD EPYC).", "relaxation by B3LYP-D4 in C-PCM water, in PySCF (2 atoms): 17 s on 4 vCPUs (AMD EPYC)."]}